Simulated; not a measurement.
{"formula": "Pu3Ga", "space_group": "Pm-3m", "property": "electric field gradients and quadrupole couplings", "method": {"name": "r²SCAN", "program": "dft", "known_error": "In our tests on 74 crystals, none a known magnet or with a U, 83 quadrupole couplings lay typically 10% from the measured ones, but small ones can be far off, and in four salts with nearly degenerate d orbitals Fe's Mössbauer splittings were mostly 1.6 to 3 times too large."}, "notes": ["The gradients are for atoms at rest. Vzz is the tensor's principal value of largest size, in 10²¹ V/m², and η its asymmetry.", "Nothing at Pu counts as a value, since the f shell may be partly filled, and this calculation can't be relied on for which of its orbitals are filled.", "Vzz at other sites: Ga 0 by symmetry.", "Spin–orbit coupling is left out, which can move the gradients at and beside Pu. In our tests it moved some heavy elements' by next to nothing, and Bi's in Bi₂Se₃ by over half.", "The gradients are those of the magnetic state, whose order, uneven filling of the orbitals or slight distortion can give a site a gradient or an asymmetry that the structure's symmetry forbids.", "The remaining notes are on the crystal's structure and ground state.", "A partly filled 5f shell has several states in r²SCAN, and a calculation can end in one that is up to 0.1 eV per atom above the lowest, with another gap and another ranking of the magnetic orders. In our tests, r²SCAN's volumes for metals with moments on plutonium ran from 6% too small to 10% too large.", "The ground state's moments on plutonium are the spins alone, without the orbital moments that spin–orbit coupling brings. The real moments on plutonium, and their order, may be quite different, and in many such metals they vanish.", "DFT can miss strong correlation in the 5f bands of plutonium, so the real states at the Fermi level may be quite different.", "r²SCAN can give a metal moments that are too large, or that the real one lacks, and can choose the wrong order."], "caution": "Some of these results are doubtful; see the notes after them.", "values": {"sites": null}, "structure": {"cell": {"a": 4.613}, "sites": [["Pu", "3c", 0, 0.5, 0.5], ["Ga", "1a", 0, 0, 0]], "relaxed_in": "r²SCAN", "starting_structure": "a measured one from the Crystallography Open Database"}, "ground_state": {"method": "r²SCAN", "program": "dft", "energy_above_hull_meV_per_atom": 0, "magnetic_order": "ferromagnetic"}, "notes_on_the_results": {"notes": ["At Pu, Vzz = +44.2 along ⟨100⟩ and η = 0.", "At another element's site that isn't called unsure, a coarser mesh of k-points may change the gradient by up to a quarter, or by 0.04 × 10²¹ V/m² where it is small.", "The remaining notes are on the crystal's structure and ground state.", "Its volume ends 7% larger than in the measured structure from which it began, which is beyond the usual error.", "Learned potentials relaxed some other structures of this formula and put them higher, and DFT didn't calculate them, so one may still be lower.", "Spin–orbit coupling takes the ground state's density of states at the Fermi level from 0.62 to 0.95 per eV per atom. So large a change may come from a sharp peak, and is then unreliable."]}, "run_times": {"this_property": ["r²SCAN single point with electric field gradients (4 atoms, 9,826 k-points, spin-polarised, 800 eV cutoff): 78 s on 16 vCPUs (Intel Xeon).", "r²SCAN single point with electric field gradients (4 atoms, 4,394 k-points, spin-polarised, 800 eV cutoff): 2.0 min on 4 vCPUs (Intel Xeon).", "Together these used 29 vCPU-minutes."]}}